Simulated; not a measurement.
{"formula": "Y5Rh2Ga", "space_group": "I4/mcm", "property": "plasma frequency and Fermi velocity", "method": {"name": "r²SCAN", "program": "The DFT code and BoltzTraP2 26.3.1", "known_error": "In our tests on 28 metals, its plasma frequencies missed the measured ones by 13% in the median and were mostly too high, most of all in the magnets Fe and FeSn, at 1.7 and 2.6 times the measured."}, "notes": ["BoltzTraP2 interpolated the bands from 905 irreducible k-points. The sums over the Fermi surface are at 300 K, without spin–orbit coupling. The plasma frequency is Drude's, unscreened. All electrons are taken to have one mean free path λ, which isn't calculated. Correlations that make electrons heavier are left out.", "These are the figures of the magnetic order that is given, and can change much with that order."], "caution": "The crystal's structure or ground state is in some doubt; see the notes after the results.", "values": {"plasma_frequency_eV": 2.36, "rms_fermi_velocity_1e5_m_per_s": 2.56, "resistivity_times_mean_free_path_1e-16_ohm_m2": 24.3, "lowest_plasma_frequency_eV": 2.2, "highest_plasma_frequency_eV": 2.65, "resistivity_times_mean_free_path_along_best_axis_1e-16_ohm_m2": 19.4, "resistivity_times_mean_free_path_along_worst_axis_1e-16_ohm_m2": 27.8, "spin_polarisation_of_current_percent": -6}, "structure": {"cell": {"a": 7.646, "c": 13.385}, "sites": [["Y", "4c", 0, 0, 0], ["Y", "16l", 0.1617, 0.6617, 0.1398], ["Rh", "8h", 0.3624, 0.8624, 0], ["Ga", "4a", 0, 0, 0.25]], "relaxed_in": "r²SCAN", "starting_structure": "a calculated one from the Alexandria database"}, "ground_state": {"method": "r²SCAN", "program": "dft", "energy_above_hull_meV_per_atom": 30, "magnetic_order": "ferromagnetic"}, "notes_on_the_results": {"notes": ["The plasma frequency is 2.20 eV in the ab plane and 2.65 along c, with a root mean square of 2.36.", "The resistivity times λ is 27.8 × 10⁻¹⁶ Ω m² in the ab plane and 19.4 along c, with a harmonic mean of 24.3.", "The mean plasma frequency is 1.62 eV for the majority spin and 1.72 eV for the minority spin, which add in squares. In these sums the two spins have 0.41 and 0.39 states per eV and atom, with root-mean-square velocities of 2.45 and 2.66 × 10⁵ m/s. With one relaxation time, the current's spin polarisation is 6%, in favour of the minority spin.", "The remaining notes are on the crystal's structure and ground state.", "DFT often gives a metal weak moments that the real one lacks, so this one's may not be real."]}, "run_times": {"this_property": ["r²SCAN single point with band energies, 10 runs (16 atoms, 245 k-points, spin-polarised): from 35 s (bands at 27 k-points) to 2.6 min (bands at 320 k-points) on 16 vCPUs (AMD EPYC), summing to 16 min.", "BoltzTraP2, band interpolation and Boltzmann transport, 5 runs (16 atoms): from 3 s (19 bands, 148 irreducible k-points) to 16 s (19 bands, 905 irreducible k-points) on 4 vCPUs (AMD EPYC), summing to 33 s.", "Together these used 4.4 vCPU-hours."]}}